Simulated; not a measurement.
{"material": "amorphous SiO₂/largely crystalline HfO₂ with an oxide layer of 75% Sn and 25% Li", "family": "dipole layers between amorphous silica and largely crystalline hafnia", "design": {"dopant": "Sn", "codopant": "Li", "share": 25}, "added_cations_1e14_per_cm2": {"Li": 1.81, "Sn": 5.44}, "method": "Learned potentials made this structure. NEP89 quenched the two films, and PET-MAD relaxed them, and then, with every mass set to 25 u, melted the middle of the stack at 5000 K, held it at 3200 K for 4.5 ps, cooled it to 1400 K in 9 ps and then to 100 K, and relaxed it. r²SCAN at 500 eV (PAW, Γ point, dipole correction) then relaxed it for up to 12 steps, towards 0.12 eV/Å. Atoms tagged 0 stayed where the potentials put them, and those tagged 2 moved as one body. The undoped stacks' and crystalline oxides' values were calculated beforehand in the DFT code, with the same PAW files. A threshold shift is the vacuum step of a blank, which is the same stack with a layer of HfO₂, less this stack's.", "check_against_measurements": "This method missed its check: for six elements, differences between mean shifts were 0.32 V off, where 0.25 was allowed and predicting no change gives 0.44. That supports a large change's direction, and not its size. The other quantities are unchecked. No measured shift was compared for Li. No measured shift was compared for Sn.", "limits": "There is no silicon channel, gate metal or fixed charge, and the layer was put at the interface by hand. The potentials have no explicit long-range electrostatics. PET-MAD's energies favour large dipoles more than r²SCAN's do, so it probably exaggerates differences between layers. The slab's free faces can set its gap. The melt's height is fixed by an assumed volume for each oxide, which the added thickness mostly repeats.", "note": "This is one small glass. Its step scatters from glass to glass by 0.6 to 1.2 V, depending on the layer, so only the mean of many is a prediction. A state's shares are as the DFT code divides it among the atoms, and another division would give other shares.", "zero_of_the_shifts": "The blank only adds HfO₂ to HfO₂, which should shift nothing, yet its vacuum step lies 0.26 ± 0.05 V from that of the stack with no layer, for an unknown cause. So the zero of these shifts is unsure by about that much, and those from the blank were mostly more negative than the measured ones.", "threshold_shift_of_all_cells_V": {"mean": -0.307, "standard_error": 0.076, "cells": 122, "mean_from_the_stack_with_no_layer": -0.059}, "r2SCAN": {"vacuum_step_hafnia_less_silica_eV": -1.041, "slab_gap_eV": 2.655, "highest_filled_state_shares": {"O": 0.95, "Si": 0.0, "Hf": 0.05, "Li": 0.0, "Sn": 0.0}, "lowest_empty_state_shares": {"O": 0.56, "Si": 0.07, "Hf": 0.02, "Li": 0.0, "Sn": 0.34}, "threshold_shift_V": -0.958, "largest_force_left_eV_per_angstrom": 0.077, "dopants": {"Li": {"effective_coordination_number": 2.85, "oxygen_bond_angstrom": 1.9, "share_of_its_oxygens_on_Si": 0.67, "share_of_its_oxygens_on_Hf": 0.83}, "Sn": {"effective_coordination_number": 4.35, "oxygen_bond_angstrom": 1.981, "share_of_its_oxygens_on_Si": 0.58, "share_of_its_oxygens_on_Hf": 0.46}}, "Si_O_Si_bridges": 38, "oxygens_on_one_Si": 20, "O_O_bonds": 0}, "HSE06_on_that_structure": {"vacuum_step_hafnia_less_silica_eV": -1.099, "slab_gap_eV": 3.717}, "structure_from_the_learned_potentials": {"cell_angstrom": [10.5, 10.5, 29.0], "elements": "O O O O Si O O Si O O O Si O O Si O O Si O O O O O O O O O O Si O Si O Si O O Si O Si O O O O Si O Si O O Si O O Si Si Si O O Si O O O O O Si Si O Si Si O Si Si Si O O O O O O O O O O O Hf Hf O Hf Hf O O O O O O O O O O O O O Hf O Hf O Hf O O O Hf O O O O Hf O O O O O Hf O Hf O Hf Hf Hf Hf Hf Hf Hf Hf O O O Hf Hf O O Hf O O O Hf O Hf O Li O Sn O O Sn O O Sn O Sn O O Sn O O Sn O Li O", "tags": "101111010100111100110011010010011000100010010101010101110000000101001001112111112221212111222121222222121211122211112212112111112122122222221112111111111111111111111", "positions_angstrom": [[1.198, 2.185, 9.634], [8.316, 8.392, 5.483], [5.431, 3.868, 11.533], [0.317, 2.384, 11.994], [4.751, 2.207, 14.763], [9.623, 6.123, 12.343], [6.318, 6.711, 5.304], [4.477, 2.552, 11.605], [1.421, 1.264, 5.558], [3.66, 9.868, 10.321], [6.534, 1.057, 5.983], [5.37, 5.598, 5.996], [7.645, 8.165, 12.177], [4.517, 5.49, 9.78], [9.28, 8.727, 16.257], [7.374, 1.714, 18.289], [9.181, 1.003, 5.624], [1.27, 0.757, 8.855], [8.029, 7.759, 16.113], [1.024, 4.68, 10.826], [0.269, 9.429, 5.759], [5.67, 9.144, 5.791], [7.384, 6.064, 13.626], [3.148, 7.507, 8.814], [2.613, 5.385, 7.599], [7.034, 5.887, 11.032], [7.86, 4.992, 8.16], [8.038, 2.604, 7.341], [5.442, 5.417, 11.114], [3.978, 0.631, 5.759], [2.709, 4.539, 6.215], [9.605, 6.255, 9.938], [1.014, 3.713, 14.706], [3.137, 3.019, 6.512], [5.168, 0.045, 8.056], [8.206, 8.943, 8.383], [2.948, 2.951, 11.336], [0.126, 0.5, 6.142], [1.202, 4.577, 5.623], [2.591, 0.856, 7.928], [1.26, 7.302, 11.253], [9.595, 8.329, 7.805], [6.825, 8.054, 6.066], [4.776, 6.363, 12.295], [2.78, 1.459, 6.427], [6.194, 9.749, 10.452], [8.992, 4.563, 5.821], [8.063, 6.501, 12.167], [10.44, 6.802, 5.83], [5.009, 1.554, 10.416], [10.389, 5.257, 6.303], [1.386, 3.081, 10.993], [3.793, 6.082, 8.44], [0.996, 9.961, 9.757], [9.075, 3.614, 9.959], [7.634, 9.535, 11.136], [3.939, 5.173, 5.327], [8.042, 10.459, 7.818], [7.034, 8.044, 7.694], [0.086, 0.824, 7.754], [4.993, 6.322, 7.397], [9.786, 8.22, 6.189], [7.77, 4.099, 6.811], [8.505, 8.901, 9.946], [9.235, 4.966, 9.03], [4.978, 0.065, 9.721], [6.305, 4.276, 6.152], [5.329, 0.082, 6.433], [0.234, 6.066, 11.115], [7.97, 1.132, 6.706], [10.423, 5.112, 7.938], [1.89, 4.375, 13.596], [10.034, 8.708, 17.687], [8.711, 2.433, 16.035], [5.687, 7.132, 23.642], [1.626, 7.391, 19.414], [7.128, 3.893, 19.412], [5.288, 7.216, 15.454], [4.525, 0.432, 19.846], [6.895, 6.679, 18.65], [8.45, 1.88, 21.879], [1.73, 8.877, 23.268], [4.316, 0.128, 22.168], [1.937, 6.825, 16.643], [9.563, 3.63, 22.168], [5.707, 5.43, 19.615], [5.728, 5.375, 21.686], [4.152, 3.557, 15.431], [4.628, 2.088, 17.811], [9.726, 7.115, 20.084], [8.129, 7.126, 23.694], [2.877, 0.128, 23.692], [3.201, 5.379, 21.88], [10.094, 1.972, 17.969], [0.436, 7.13, 23.64], [10.015, 3.573, 19.962], [5.687, 3.628, 23.643], [0.479, 8.876, 21.683], [2.877, 3.628, 23.696], [1.729, 5.378, 23.268], [8.128, 0.127, 23.692], [6.982, 8.877, 23.269], [4.662, 5.421, 17.718], [1.73, 1.876, 23.268], [2.252, 5.029, 18.682], [0.478, 5.379, 21.682], [2.241, 2.18, 18.463], [0.206, 8.851, 19.563], [1.748, 10.35, 19.411], [3.2, 1.879, 21.879], [8.452, 8.877, 21.879], [8.449, 5.379, 21.878], [6.688, 6.479, 16.771], [10.023, 4.477, 14.867], [1.526, 0.004, 16.615], [3.534, 8.928, 17.386], [8.128, 3.63, 23.695], [5.728, 1.87, 21.686], [4.653, 9.449, 15.447], [0.477, 1.869, 21.684], [8.172, 3.896, 14.706], [0.69, 2.099, 14.593], [6.98, 1.876, 23.27], [3.329, 0.39, 18.246], [8.667, 3.547, 18.146], [0.452, 5.54, 19.53], [0.642, 1.634, 19.629], [3.267, 3.695, 17.416], [4.315, 3.629, 22.172], [5.755, 2.098, 19.508], [2.877, 7.128, 23.693], [5.728, 8.876, 21.685], [3.029, 8.751, 14.5], [9.566, 0.129, 22.167], [6.98, 5.378, 23.27], [3.2, 8.878, 21.878], [0.437, 3.63, 23.638], [4.315, 7.13, 22.169], [5.688, 0.129, 23.641], [0.436, 0.128, 23.64], [7.464, 4.68, 16.495], [3.19, 6.934, 18.288], [4.571, 3.667, 20.015], [9.566, 7.129, 22.166], [6.093, 9.949, 16.794], [3.471, 4.896, 14.175], [5.745, 9.375, 13.772], [8.95, 2.318, 11.456], [8.277, 0.434, 11.64], [6.391, 2.217, 15.068], [0.006, 1.224, 16.17], [9.786, 0.143, 20.062], [8.024, 3.203, 12.89], [7.204, 0.991, 16.461], [10.379, 8.421, 15.11], [1.692, 8.608, 15.871], [8.916, 10.365, 16.01], [1.632, 3.886, 16.245], [5.854, 7.465, 13.542], [4.602, 2.058, 13.139], [9.847, 5.158, 17.926], [2.255, 8.544, 10.141], [4.359, 6.927, 19.984], [0.502, 5.534, 16.434], [4.116, 0.87, 15.425]]}, "structure_after_r2SCAN": {"cell_angstrom": [10.5, 10.5, 29.0], "elements": "O O O O Si O O Si O O O Si O O Si O O Si O O O O O O O O O O Si O Si O Si O O Si O Si O O O O Si O Si O O Si O O Si Si Si O O Si O O O O O Si Si O Si Si O Si Si Si O O O O O O O O O O O Hf Hf O Hf Hf O O O O O O O O O O O O O Hf O Hf O Hf O O O Hf O O O O Hf O O O O O Hf O Hf O Hf Hf Hf Hf Hf Hf Hf Hf O O O Hf Hf O O Hf O O O Hf O Hf O Li O Sn O O Sn O O Sn O Sn O O Sn O O Sn O Li O", "tags": "101111010100111100110011010010011000100010010101010101110000000101001001112111112221212111222121222222121211122211112212112111112122122222221112111111111111111111111", "positions_angstrom": [[1.204, 2.205, 9.584], [8.316, 8.392, 5.483], [5.361, 3.956, 11.607], [0.302, 2.389, 11.916], [4.387, 2.434, 14.67], [9.509, 6.246, 12.317], [6.318, 6.711, 5.304], [4.372, 2.655, 11.548], [1.421, 1.264, 5.558], [3.651, 9.881, 10.334], [6.534, 1.057, 5.983], [5.37, 5.598, 5.996], [7.522, 8.271, 12.177], [4.496, 5.456, 9.756], [8.865, 9.052, 16.056], [7.04, 2.012, 18.215], [9.181, 1.003, 5.624], [1.27, 0.757, 8.855], [7.608, 8.083, 15.88], [0.899, 4.726, 10.725], [0.269, 9.429, 5.759], [5.67, 9.144, 5.791], [7.198, 6.186, 13.574], [3.146, 7.508, 8.831], [2.613, 5.385, 7.599], [6.974, 5.956, 10.996], [7.86, 4.992, 8.16], [8.038, 2.604, 7.341], [5.388, 5.486, 11.104], [3.978, 0.631, 5.759], [2.709, 4.539, 6.215], [9.546, 6.285, 9.916], [0.613, 4.055, 14.582], [3.137, 3.019, 6.512], [5.168, 0.045, 8.056], [8.206, 8.943, 8.383], [2.886, 3.167, 11.244], [0.126, 0.5, 6.142], [1.202, 4.577, 5.623], [2.591, 0.856, 7.928], [1.211, 7.335, 11.261], [9.595, 8.329, 7.805], [6.825, 8.054, 6.066], [4.704, 6.537, 12.179], [2.78, 1.459, 6.427], [6.174, 9.873, 10.44], [8.992, 4.563, 5.821], [7.954, 6.606, 12.14], [10.44, 6.802, 5.83], [4.894, 1.645, 10.365], [10.389, 5.257, 6.303], [1.318, 3.15, 10.91], [3.793, 6.082, 8.44], [1.0, 9.96, 9.752], [9.035, 3.612, 9.94], [7.602, 9.629, 11.117], [3.939, 5.173, 5.327], [8.042, 10.459, 7.818], [7.034, 8.044, 7.694], [0.086, 0.824, 7.754], [4.993, 6.322, 7.397], [9.786, 8.22, 6.189], [7.77, 4.099, 6.811], [8.46, 8.925, 9.956], [9.235, 4.966, 9.03], [4.934, 0.131, 9.708], [6.305, 4.276, 6.152], [5.329, 0.082, 6.433], [0.156, 6.115, 11.119], [7.97, 1.132, 6.706], [10.423, 5.112, 7.938], [1.424, 4.704, 13.409], [9.621, 9.035, 17.485], [8.313, 2.75, 15.969], [5.293, 7.552, 23.446], [1.24, 7.792, 19.205], [6.725, 4.257, 19.243], [4.934, 7.481, 15.254], [4.136, 0.835, 19.633], [6.544, 7.042, 18.488], [8.055, 2.301, 21.683], [1.335, 9.298, 23.072], [3.922, 0.549, 21.972], [1.523, 7.195, 16.443], [9.169, 4.051, 21.972], [5.318, 5.82, 19.441], [5.334, 5.795, 21.49], [3.765, 3.827, 15.204], [4.338, 2.487, 17.604], [9.346, 7.526, 19.885], [7.735, 7.547, 23.498], [2.483, 0.548, 23.496], [2.806, 5.799, 21.684], [9.791, 2.371, 17.819], [0.042, 7.55, 23.444], [9.631, 3.98, 19.78], [5.293, 4.048, 23.447], [0.085, 9.297, 21.487], [2.483, 4.048, 23.5], [1.335, 5.798, 23.072], [7.734, 0.548, 23.496], [6.587, 9.297, 23.073], [4.317, 5.812, 17.513], [1.335, 2.296, 23.072], [1.869, 5.42, 18.476], [0.083, 5.799, 21.486], [1.932, 2.545, 18.239], [-0.172, 9.255, 19.36], [1.397, 10.729, 19.149], [2.806, 2.3, 21.683], [8.057, 9.298, 21.683], [8.055, 5.799, 21.682], [6.309, 6.768, 16.634], [9.631, 4.805, 14.801], [1.104, 0.345, 16.406], [3.152, 9.258, 17.15], [7.734, 4.05, 23.499], [5.333, 2.29, 21.49], [4.288, 9.7, 15.236], [0.083, 2.29, 21.488], [7.805, 4.178, 14.596], [0.267, 2.448, 14.49], [6.586, 2.297, 23.074], [3.022, 0.766, 17.985], [8.306, 3.903, 18.018], [0.057, 5.951, 19.34], [0.341, 2.001, 19.456], [2.922, 4.073, 17.25], [3.92, 4.05, 21.976], [5.386, 2.5, 19.349], [2.483, 7.548, 23.497], [5.334, 9.296, 21.489], [2.631, 9.118, 14.295], [9.172, 0.549, 21.971], [6.586, 5.798, 23.074], [2.806, 9.298, 21.682], [0.043, 4.05, 23.442], [3.921, 7.55, 21.973], [5.293, 0.55, 23.445], [0.042, 0.549, 23.444], [7.081, 4.979, 16.377], [2.796, 7.316, 18.094], [4.162, 4.072, 19.805], [9.172, 7.549, 21.97], [5.656, 10.264, 16.661], [3.07, 5.116, 13.939], [5.45, 9.587, 13.593], [8.918, 2.385, 11.484], [8.275, 0.497, 11.637], [6.017, 2.488, 14.983], [-0.428, 1.545, 16.042], [9.448, 0.559, 19.858], [7.936, 3.289, 12.855], [6.796, 1.297, 16.403], [9.961, 8.791, 14.895], [1.277, 8.964, 15.658], [8.482, 10.691, 15.855], [1.306, 4.276, 16.068], [5.731, 7.688, 13.441], [4.335, 2.107, 13.064], [9.451, 5.534, 17.748], [2.254, 8.547, 10.162], [3.966, 7.318, 19.776], [0.122, 5.888, 16.289], [3.71, 1.135, 15.382]]}, "run_times": ["melt and quench of 2 cells with the learned potential PET-MAD, 64 runs (165 atoms): 2,043 to 7,352 s each on 4 vCPUs (AMD EPYC, Intel Xeon).", "r²SCAN relaxation, 126 runs (165 atoms): 115 to 735 s each on 16 vCPUs (AMD EPYC, Intel Xeon).", "HSE06 single point, 3 runs (165 atoms): 440 to 572 s each on 16 vCPUs (AMD EPYC)."]}